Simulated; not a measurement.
{"formula": "BiVO2(SeO3)2", "space_group": "P2_1/c", "property": "each d shell's own U and V, and the gap and moments with them", "method": {"name": "linear response for U and V, starting from the crystal as relaxed in r²SCAN", "program": "dft", "settings": {"element": "V"}, "run_in": "PBEsol+U+V", "as_run": ["The DFT code calculated U and V by linear response in PBEsol, without spin and with no atom moved, and repeated that until they were self-consistent."], "by_quantity": ["band gap: PBEsol with its own U and V"], "in_general": "U, the repulsion within a d shell, and V, that with the ligands' p shells, come from their occupations' response to shifted levels, self-consistently in PBEsol, on the ground state's structure and magnetic order. A U belongs to its functional and orbitals, here the 2+ ions'. Gaps missed measured ones by 0.7 eV on average. A 3d oxide's valence top can be falsely O p, as in LiCoO₂. The DFT code calculates the states, their responses and each U and V. Our own scripts take means, gaps and orbitals' shares from its outputs, and the middle of any V that it gives only as a range.", "caveats": ["U and V are calculated, but the orbitals on which they act were chosen here partly for giving gaps nearer to some measured ones, perhaps including this crystal's."]}, "notes": ["The DFT code calculated U and V by linear response in PBEsol, without spin and with no atom moved, and repeated that until they were self-consistent."], "structure": {"cell": {"a": 6.836, "b": 7.13, "c": 27.323, "beta": 90.32}, "sites": [["Bi", "4e", 0.0726, 0.234, 0.2876], ["Bi", "4e", 0.3831, 0.7288, 0.3197], ["V", "4e", 0.3692, 0.0387, 0.5565], ["V", "4e", 0.394, 0.5216, 0.5583], ["Se", "4e", 0.0193, 0.2497, 0.4244], ["Se", "4e", 0.111, 0.2336, 0.1686], ["Se", "4e", 0.2096, 0.7488, 0.9565], ["Se", "4e", 0.4577, 0.7343, 0.1824], ["O", "4e", 0.0111, 0.5911, 0.8015], ["O", "4e", 0.0269, 0.564, 0.3033], ["O", "4e", 0.0424, 0.7373, 0.1352], ["O", "4e", 0.1065, 0.5617, 0.0522], ["O", "4e", 0.1122, 0.5586, 0.5561], ["O", "4e", 0.2006, 0.7443, 0.396], ["O", "4e", 0.3062, 0.2471, 0.0375], ["O", "4e", 0.3081, 0.2213, 0.2077], ["O", "4e", 0.3076, 0.7314, 0.2319], ["O", "4e", 0.3617, 0.5606, 0.4712], ["O", "4e", 0.3642, 0.558, 0.968], ["O", "4e", 0.3721, 0.0622, 0.3055], ["O", "4e", 0.373, 0.0947, 0.803], ["O", "4e", 0.4075, 0.0698, 0.6145], ["O", "4e", 0.4318, 0.0432, 0.1148], ["O", "4e", 0.4374, 0.7515, 0.5585]], "relaxed_in": "r²SCAN", "starting_structure": "a measured one from the Crystallography Open Database"}, "values": {"mean_U_by_linear_response_in_eV": 7.03, "mean_V_to_the_ligands_by_linear_response_in_eV": 1.38, "band_gap_by_PBEsol+U+V_in_eV": 3.38, "largest_moment_of_an_atom_by_PBEsol+U+V_in_μB": 0, "d_share_of_the_valence-band_top_by_PBEsol+U+V_in_%": 1}, "notes_on_the_results": {"notes": ["U: V1 6.99 and V2 7.06 eV. V: V–O 1.53 eV at 1.62 Å and 0.77 eV at 2.51 Å, with 0.84 to 1.60 eV at lengths between.", "Raising the d levels of one V atom drives electrons out of its shell at 0.488 per eV with the potential held, and at 0.118 once the other electrons have responded. U is roughly the difference of those two rates' reciprocals.", "Occupations of the natural d orbitals, out of 1: V1, 3.04 electrons, 0.39, 0.33, 0.29, 0.27, 0.24 of each spin; V2, 3.04 electrons, 0.38, 0.35, 0.27 × 2, 0.25 of each spin.", "Band gap: U and V give 3.38 eV, the same U alone gives 2.76 eV, and plain PBEsol gives 2.32 eV.", "Within 0.3 eV of the k-mesh's band edges, the valence band is 77% O p, 5% Se p and 17% other orbitals, and the conduction band 51% V d, 17% O p, 14% Se p and 19% other orbitals. Here d is counted on the 2+ ions' orbitals, and the other orbitals are all the rest, such as s bands and the other cations' empty shells."]}, "run_times": {"this_calculation": ["PBEsol+U+V self-consistent Hubbard parameters by DFPT with ground states and bands (96 atoms, 4 k-points, 4-point q-mesh): 2.3 h on 60 vCPUs (AMD EPYC)."]}}